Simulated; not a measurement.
{"formula": "PuNiP", "space_group": "P6_3/mmc", "property": "band gap", "method": {"name": "HSE06, without phonons or spin–orbit coupling", "program": "dft", "known_error": "In our tests HSE06 closed several narrow gaps, of up to 0.3 eV, and an optical one of 0.75 eV. A zero can also be false where the real crystal has a lower symmetry."}, "notes": ["The run keeps the crystal's symmetry, so it could miss a gap that needs orbitals or charges to order.", "The remaining notes are on the crystal's structure and ground state.", "A partly filled 5f shell has several states in r²SCAN, and a calculation can end in one that is up to 0.1 eV per atom above the lowest, with another gap and another ranking of the magnetic orders. In our tests, r²SCAN's volumes for metals with moments on plutonium ran from 6% too small to 10% too large.", "The ground state's moments on plutonium are the spins alone, without the orbital moments that spin–orbit coupling brings. The real moments on plutonium, and their order, may be quite different, and in many such metals they vanish.", "DFT can miss strong correlation in the 5f bands of plutonium, so the real states at the Fermi level may be quite different.", "r²SCAN can give a metal moments that are too large, or that the real one lacks, and can choose the wrong order."], "caution": "The crystal's structure or ground state is in some doubt; see the notes after the results.", "values": {"band_gap_eV": 0.0}, "structure": {"cell": {"a": 3.921, "c": 7.815}, "sites": [["Pu", "2a", 0, 0, 0], ["Ni", "2c", "1/3", "2/3", 0.25], ["P", "2d", "1/3", "2/3", 0.75]], "relaxed_in": "r²SCAN", "starting_structure": "a calculated one from the Open Quantum Materials Database"}, "ground_state": {"method": "r²SCAN", "program": "dft", "energy_above_hull_meV_per_atom": 0, "band_gap_eV": 0.0, "band_gap_with_spin_orbit_eV": 0.0, "magnetic_order": "ferromagnetic"}, "notes_on_the_results": {"notes": ["Neither spin has a gap at the Fermi level in HSE06.", "The remaining notes are on the crystal's structure and ground state.", "Learned potentials relaxed some other structures of this formula and put them higher, and DFT didn't calculate them, so one may still be lower.", "Spin–orbit coupling takes the ground state's density of states at the Fermi level from 0.54 to 1.59 per eV per atom. So large a change may come from a sharp peak, and is then unreliable."]}, "run_times": {"this_property": ["HSE06 single point with band energies (6 atoms, 196 k-points, bands at 14 k-points, spin-polarised): 8.5 min on 16 vCPUs (Intel Xeon).", "PBEsol+U single point, 4 runs (6 atoms, 32 k-points, spin-polarised): 9 to 39 s each on 4 vCPUs (Intel Xeon), summing to 70 s.", "PBEsol+U search for the lowest filling of the orbitals (6 atoms, 32 k-points, spin-polarised, light settings): 2.8 min on 4 vCPUs (Intel Xeon).", "HSE06 single point with band energies, with its SCF unconverged, 6 runs (6 atoms, 196 k-points, bands at 14 k-points, spin-polarised): 2.2 to 5.6 min each on 16 vCPUs (Intel Xeon), summing to 18 min.", "Together these used 7.4 vCPU-hours."]}}